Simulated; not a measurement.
{"material": "Y3PbC", "space_group": "Pm-3m (221)", "method": "Plane-wave PAW DFT in our DFT code, on a perfect, fully ordered crystal, which may really be disordered, or stable only at another pressure or temperature. The main method, r²SCAN, relaxed it at 0 K within its space group, and searched its primitive cell for a lower electronic or magnetic state. Its Fermi surface is in r²SCAN, PBEsol, LAK (the meta-GGA of Lebeda, Aschebrock and Kümmel), HSE06 and r²SCAN with spin–orbit coupling, all from that structure and any moments, with no further search. Spin–orbit coupling is left out unless it's named. The interpolated bands were cut into sheets at a row of energies, for a thermal mean at 295 K, and Chambers's formula was summed over the electrons' semiclassical orbits on them, without magnetic breakdown. Except in any section on phonons, the scattering isn't calculated. Every state is assumed to have either the same mean free path λ or the same relaxation time, whose size then cancels from the weak-field Hall coefficient.", "definitions": "The Hall tensor R is that of E = (R B) × J, and is negative for electrons. Its mean is a third of its trace. The Hall density is 1/|eR|, from that mean, and counts the carriers only for a single round pocket. ρλ is the resistivity times an equal path, and its mean is that of the mean conductivity. The Hall mobility is the size of the mean R over the mean resistivity, so in an anisotropic metal it mixes directions. It's left out where the anisotropy is extreme, or puts it above the mobility for every choice of axes. The ballistic conductance is per area of the named plane. x lies along a, y in the plane of a and b, and z at right angles to both.", "tests": "Our tests, as shares of a Hall tensor's largest component (or of 0.5e-10 m³/C, if that is more), for assumed scattering: in the main method, finer meshes and sheets moved about 4,000 metals' tensors at 0 K by a median 0.3%, about one in 100 by over 10%, and the worst by 56%. Our own sum over the triangles stands in for the orbits where the usual sheets failed, where ρλ differs over tenfold between directions, or where the tensors at 0 and 295 K lie very far apart. In PBEsol, VASP with BoltzTraP2 repeated 131 cells of up to 8 atoms within a median 2.5% for equal paths and 5% for equal times, though a tenth were over about 20% off, and the worst 73%. The finer settings moved the mean transverse magnetoresistance at 100 T nm by a median 0.3% of itself and up to 20%, where it's over 0.001%. HSE06's k-mesh is twice as coarse as the others', and neither it nor the phonons' meshes were tested.", "lab_check": "Our Hall coefficients missed their lab check, which was fixed beforehand for equal paths. In 15 nonmagnetic compounds at room temperature, two of them silicides and none an aluminide, the main method's differed from the measured ones by a median 59%, with one sign wrong, and 5 of 14 elements' signs were wrong too. For equal times the compounds' differed by 57%, with no sign wrong. With the phonons' own scattering they differed by 39%, with no sign wrong, in the 14 that gave a value. Most of the measurements are of films or were read off figures, and three doubtful ones were left out. Other studies of three of our worst misses, which we looked for only afterwards, differ from those used by up to tenfold and lie nearer to ours, so these figures may overstate our errors up to twofold.", "series": ["Crystals in Pm-3m with 1 C, 1 Pb and 3 X in the primitive cell: Hall coefficients", "Crystals in Pm-3m with 1 C, 3 Y and 1 X in the primitive cell: Hall coefficients"], "doubts": ["Some of these results are doubtful; see the notes after them."], "with_the_phonons'_scattering": "Its phonons weren't calculated, so its stability is unchecked too.", "Hall_coefficient_at_295_K_for_assumed_scattering_1e-10_m3_C": {"r²SCAN": {"equal_mean_free_paths": -7.8, "equal_relaxation_times": -9.14}, "PBEsol": {"equal_mean_free_paths": -7.8, "equal_relaxation_times": -9.26}, "LAK": {"equal_mean_free_paths": -7.73, "equal_relaxation_times": -8.95}, "HSE06": {"equal_mean_free_paths": -7.96, "equal_relaxation_times": -9.64}, "r²SCAN with spin–orbit coupling": {"equal_mean_free_paths": -6.62, "equal_relaxation_times": -7.14}}, "its_mean_for_equal_paths": {"sign": "All 5 methods with a value have it negative, though they share that assumption.", "range_across_methods_1e-10_m3_C": 1.34, "as_percent_of_their_mean_size": 18.0}, "from_that_mean": {"r²SCAN": {"sign": "as of electrons", "Hall_density_1e22_per_cm3": 0.8, "Hall_density_per_atom": 0.189, "Hall_mobility_for_each_nm_of_path_cm2_V_s": 3.57}, "PBEsol": {"sign": "as of electrons", "Hall_density_1e22_per_cm3": 0.8, "Hall_density_per_atom": 0.189, "Hall_mobility_for_each_nm_of_path_cm2_V_s": 3.55}, "LAK": {"sign": "as of electrons", "Hall_density_1e22_per_cm3": 0.808, "Hall_density_per_atom": 0.191, "Hall_mobility_for_each_nm_of_path_cm2_V_s": 3.56}, "HSE06": {"sign": "as of electrons", "Hall_density_1e22_per_cm3": 0.784, "Hall_density_per_atom": 0.185, "Hall_mobility_for_each_nm_of_path_cm2_V_s": 3.73}, "r²SCAN with spin–orbit coupling": {"sign": "as of electrons", "Hall_density_1e22_per_cm3": 0.943, "Hall_density_per_atom": 0.223, "Hall_mobility_for_each_nm_of_path_cm2_V_s": 3.04}}, "by_band_in_r²SCAN_for_equal_paths": {"about": "The bands near the Fermi level, upwards in energy, but for those with next to no part. Two that a screw axis sticks together on a face of the zone count as one.", "bands": [{"percent_of_the_conductivity": 49.6, "part_of_the_mean_Hall_coefficient_1e-10_m3_C": -1.8}, {"percent_of_the_conductivity": 43.0, "part_of_the_mean_Hall_coefficient_1e-10_m3_C": -3.07}, {"percent_of_the_conductivity": 7.4, "part_of_the_mean_Hall_coefficient_1e-10_m3_C": -2.94}]}, "magnetoresistance": {"about": "The rise of the resistivity in a field, in % and to no finer than 0.001, for equal paths. It depends only on the field times the path. A mean is over fields and currents along x, y and z. These values have no lab check.", "transverse_mean": {"r²SCAN": {"100 T nm": 0.52, "1000 T nm": 17.0}, "PBEsol": {"100 T nm": 0.5, "1000 T nm": 17.0}, "LAK": {"100 T nm": 0.56, "1000 T nm": 18.0}, "HSE06": {"100 T nm": 0.47, "1000 T nm": 18.0}, "r²SCAN with spin–orbit coupling": {"100 T nm": 0.44, "1000 T nm": 16.0}}, "longitudinal_mean": {"r²SCAN": {"100 T nm": 0.083, "1000 T nm": 1.6}, "PBEsol": {"100 T nm": 0.071, "1000 T nm": 1.4}, "LAK": {"100 T nm": 0.1, "1000 T nm": 2.1}, "HSE06": {"100 T nm": 0.077, "1000 T nm": 1.5}, "r²SCAN with spin–orbit coupling": {"100 T nm": 0.062, "1000 T nm": 1.5}}}, "Fermi_surface": {"r²SCAN": {"rho_lambda_1e-16_ohm_m2": 21.9, "mean_speed_1e5_m_s": 4.6, "ballistic_conductance_1e15_S_m2": {"(001)": 0.357, "(110)": 0.337, "(111)": 0.335}}, "PBEsol": {"rho_lambda_1e-16_ohm_m2": 22.0, "mean_speed_1e5_m_s": 4.43, "ballistic_conductance_1e15_S_m2": {"(001)": 0.352, "(110)": 0.336, "(111)": 0.335}}, "LAK": {"rho_lambda_1e-16_ohm_m2": 21.7, "mean_speed_1e5_m_s": 4.56, "ballistic_conductance_1e15_S_m2": {"(001)": 0.362, "(110)": 0.338, "(111)": 0.334}}, "HSE06": {"rho_lambda_1e-16_ohm_m2": 21.3, "mean_speed_1e5_m_s": 5.15, "ballistic_conductance_1e15_S_m2": {"(001)": 0.367, "(110)": 0.344, "(111)": 0.342}}, "r²SCAN with spin–orbit coupling": {"rho_lambda_1e-16_ohm_m2": 21.8, "mean_speed_1e5_m_s": 4.54, "ballistic_conductance_1e15_S_m2": {"(001)": 0.357, "(110)": 0.338, "(111)": 0.336}}}, "at_0_K": {"Hall_coefficient_1e-10_m3_C": {"r²SCAN": {"equal_mean_free_paths": -7.82, "equal_relaxation_times": -9.2}}, "largest_change_of_a_component_with_finer_meshes_and_sheets_in_r²SCAN": {"equal_mean_free_paths": {"1e-10_m3_C": 0.006, "percent_of_the_largest_component": 0.1}, "equal_relaxation_times": {"1e-10_m3_C": 0.007, "percent_of_the_largest_component": 0.1}}}, "copper_calculated_likewise": {"Hall_coefficient_at_295_K_1e-10_m3_C": {"with_the_phonons'_scattering": {"r²SCAN": -0.399, "PBEsol": -0.389, "RPBE": -0.477}, "equal_mean_free_paths": {"r²SCAN": -0.357, "PBEsol": -0.358, "LAK": -0.35, "HSE06": -0.375}, "equal_relaxation_times": {"r²SCAN": -0.452, "PBEsol": -0.453, "LAK": -0.444, "HSE06": -0.472}}, "transverse_magnetoresistance_at_100_T_nm_percent": {"r²SCAN": 0.027, "PBEsol": 0.027, "LAK": 0.027, "HSE06": 0.028}}, "structure_in_r²SCAN": {"conventional_cell": {"lengths_A": [4.9081, 4.9081, 4.9081], "angles_deg": [90.0, 90.0, 90.0]}, "primitive_vectors_A": [[4.9081, 0.0, 0.0], [0.0, 4.9081, 0.0], [0.0, 0.0, 4.9081]], "fractional_sites": [["Y", 0.0, 0.5, 0.5], ["Y", 0.5, 0.0, 0.5], ["Y", 0.5, 0.5, 0.0], ["Pb", 0.0, 0.0, 0.0], ["C", 0.5, 0.5, 0.5]]}, "notes_on_the_results": {"doubts": ["In HSE06 the program warned of a possible lower state, with a gap or unpaired spins, though true metals can get that warning too. None was searched for."]}, "run_times": ["r²SCAN relaxation of the crystal, with a search for lower electronic states, in our DFT code (5 atoms): 39 s on 32 vCPUs (Intel Xeon).", "r²SCAN Fermi sheets at 295 K, with their orbits in a magnetic field, in our DFT code (5 atoms): 79 s on 16 vCPUs (Intel Xeon).", "r²SCAN Fermi sheets at 0 K, with their orbits in a magnetic field, in our DFT code, 2 runs (5 atoms): 6 to 19 s each on 16 vCPUs (AMD EPYC, Intel Xeon).", "PBEsol Fermi sheets at 295 K, with their orbits in a magnetic field, in our DFT code (5 atoms): 21 s on 16 vCPUs (AMD EPYC).", "LAK Fermi sheets at 295 K, with their orbits in a magnetic field, in our DFT code (5 atoms): 47 s on 16 vCPUs (Intel Xeon).", "HSE06 Fermi sheets at 295 K, with their orbits in a magnetic field, in our DFT code (5 atoms): 91 s on 16 vCPUs (Intel Xeon).", "r²SCAN with spin–orbit coupling Fermi sheets at 295 K, with their orbits in a magnetic field, in our DFT code (5 atoms): 29 s on 16 vCPUs (Intel Xeon)."]}